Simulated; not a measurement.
{"formula": "Ag2CrO4", "space_group": "Pnma", "property": "large polarons", "method": {"name": "r²SCAN, by Fröhlich's model and Feynman's solution of it, from the band masses, the Born charges and the vibrations at Γ", "program": "dft", "known_error": "In our tests on six simple semiconductors and halides, the electrons' coupling lay within 20% of the value that follows from measurements in five (listed by Devreese, arXiv:cond-mat/0004497) and was half of it in CuCl (whose measured phonon we took from memory), and holes, edges of d or f bands and compounds of Pb, Bi or Po weren't tested."}, "notes": ["Masses are in electron masses, at the polar phonons' energy from each band edge, and α is the Fröhlich coupling. The model leaves out short-range forces, which can trap a carrier whatever its α.", "Here k is in the reciprocal vectors of the cell that is given.", "The remaining notes are on the crystal's structure and ground state.", "The gap in r²SCAN is typically 20 to 30% too narrow, by our tests."], "caution": "Some of these results are doubtful; see the notes after them.", "structure": {"cell": {"a": 10.028, "b": 6.942, "c": 5.51}, "sites": [["Ag", "4a", 0, 0, 0], ["Ag", "4c", 0.1355, 0.25, 0.5086], ["Cr", "4c", 0.3176, 0.25, 0.0223], ["O", "4c", 0.1534, 0.25, 0.0782], ["O", "4c", 0.3496, 0.25, 0.729], ["O", "8d", 0.1152, 0.5566, 0.6482]], "relaxed_in": "r²SCAN", "starting_structure": "a measured one from the Crystallography Open Database"}, "values": {"electron_frohlich_coupling": null, "electron_polaron_binding_meV": null, "electron_polaron_mass_m_e": null, "hole_frohlich_coupling": null, "hole_polaron_binding_meV": null, "hole_polaron_mass_m_e": null, "mean_longitudinal_polar_phonon_meV": null}, "ground_state": {"method": "r²SCAN", "program": "dft", "energy_above_hull_meV_per_atom": 0, "magnetic_order": "none"}, "notes_on_the_results": {"notes": ["A polar vibration is so soft that the coupling depends on small errors in the forces. The lowest polar one lies at 37 cm⁻¹, and its kinetic energy is 89% Ag. Adding (2.5 meV)² to the square of each vibration's energy changes the coupling by more than our limit of 8%.", "ε∞ is 6.24 and ε₀ is 11.6, and 1/ε∞ − 1/ε₀, as a mean over directions, is 0.0743. The longitudinal polar modes that screen most lie between 6 and 113 meV. One mean stands for them only roughly. Of all this, only ε∞ counts as a value.", "Electrons, at the zone-boundary point k = (0, 0.5, 0.5): the conductivity mass is 4.8, and α uses ⟨√m⟩² = 5.0, over 4 bands. Summed over the polar modes, α is 4.67, and with a mean phonon of 23 meV the length √(ħ/2mω) is 5.7 Å. The polaron is bound by 115 meV, and its mass is 27. With the band's anisotropy, the coupling is taken to add to the polaron's mass as α = 5.72 would in a round band. The bands' mixing, which is left out, would make the polaron heavier. By direction and band, the masses run from about 1.3 to 39 or more, so one mass stands for them only roughly. The polaron's mass is unsure, since at so strong a coupling it rises steeply with any error in α, and the carrier may trap itself. None of these numbers for the electrons counts as a value, since they rest on that soft vibration.", "Holes, at Γ: the conductivity mass is 3.3, and α uses ⟨√m⟩² = 3.5. Summed over the polar modes, α is 3.87, and with a mean phonon of 23 meV the length √(ħ/2mω) is 6.9 Å. The polaron is bound by 94.4 meV, and its mass is 9.0. By direction and band, the masses run from about 2.3 to 6.9 or more, so one mass stands for them only roughly. Another valley at a point near k = (0.49, 0, 0.5), 0.09 eV further from the gap, is left out. None of these numbers for the holes counts as a value, since they rest on that soft vibration.", "The lowest vibration at Γ, at 10 cm⁻¹, is too near zero to tell whether the crystal would distort.", "With so narrow a calculated gap, ε∞ and a light band's mass can be far off, and the polarons' values with them."]}, "run_times": {"this_property": ["r²SCAN DFPT Γ-point phonons, permittivity and Born charges with their ground state (28 atoms, 54 k-points, further k-points of its own for the field's response): 1.8 min on 16 vCPUs (AMD EPYC).", "r²SCAN single point with band energies, 2 runs (28 atoms, 24 k-points, bands at 56 k-points): 14 to 17 s each on 16 vCPUs (AMD EPYC).", "r²SCAN single point with band energies, 3 runs (28 atoms, 24 k-points): from 16 s (bands at 4 k-points) to 19 s (bands at 5 k-points) on 4 vCPUs (AMD EPYC), summing to 52 s.", "Together these used 40 vCPU-minutes."]}}